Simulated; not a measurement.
{"formula": "Zr2Ni9Sb", "space_group": "P4/mmm", "property": "relaxed structure and formation energy", "method": {"name": "r²SCAN", "program": "dft", "known_error": "On alloys and other crystals with few anions or none in our tests, it missed measured formation enthalpies by 0.05 eV per atom and volumes by 1.5% on average. Its competing phases and elements may have used any of our builds. Put on one zero, their energies agreed within 0.13 meV per atom in nine of ten, but about one magnetic run in fifty ended in another state."}, "notes": ["A learned potential took the relaxation's first steps, and DFT finished it. No distortion of lower symmetry was looked for, except any that an order of spins or orbitals brings, so the crystal may be unstable against one.", "The values with spin–orbit coupling rest on a further run, with no atom moved. All the others leave it out.", "The hull is built from a list of measured and predicted phases of these elements, in the same method. Most of those were relaxed by a learned potential and then loosely by DFT, which in a few left the potential's cell as it was.", "In our tests the cohesive energies of 22 transition metals missed by 0.4 eV per atom on average, and a compound carries its elements' errors in proportion.", "The states at the Fermi level are averaged over about 0.1 eV.", "A label such as Ni1 counts that element's sites, in the structure's order.", "The formation energy is relative to ω-Zr (lower in r²SCAN than its usual form), ferromagnetic fcc Ni and rhombohedral Sb.", "Our list of phases has no other structure of this formula, so none was compared."], "structure": {"cell": {"a": 3.714, "c": 11.082}, "sites": [["Zr", "2g", 0, 0, 0.3328], ["Ni", "1c", 0.5, 0.5, 0], ["Ni", "2e", 0, 0.5, 0.5], ["Ni", "2h", 0.5, 0.5, 0.3319], ["Ni", "4i", 0, 0.5, 0.1655], ["Sb", "1a", 0, 0, 0]], "relaxed_in": "r²SCAN", "before_relaxation": {"source": "a guess, made by putting other elements into a known structure and scaling its cell", "space_group": "P4/mmm", "cell": {"a": 3.728, "c": 11.216}, "sites": [["Zr", "2g", 0, 0, 0.3341], ["Ni", "1c", 0.5, 0.5, 0], ["Ni", "2e", 0, 0.5, 0.5], ["Ni", "2h", 0.5, 0.5, 0.3321], ["Ni", "4i", 0, 0.5, 0.1668], ["Sb", "1a", 0, 0, 0]]}}, "values": {"formation_energy_eV_per_atom": -0.304, "energy_above_hull_meV_per_atom": 52, "cohesive_energy_eV_per_atom": 4.95, "band_gap_eV": 0.0, "states_at_fermi_level_per_eV_per_atom": 0.36, "unenhanced_sommerfeld_coefficient_mJ_per_K2_per_mol_of_atoms": 0.85, "density_g_per_cm3": 9.04, "volume_Å3_per_atom": 12.74, "magnetic_order": "none", "formation_energy_with_spin_orbit_eV_per_atom": -0.304, "band_gap_with_spin_orbit_eV": 0.0, "states_at_fermi_level_with_spin_orbit_per_eV_per_atom": 0.36, "dimensions_of_bonding": 3, "is_polar": false, "nearest_neighbours_Å": {"Ni–Ni": 2.61, "Ni–Sb": 2.61, "Zr–Ni": 2.62}, "neighbours": {"Zr": "12 Ni (8 at 2.62 and 4 at 2.63 Å) [cuboctahedron]", "Ni1": "8 Ni at 2.61 Å and 4 Sb at 2.63 Å [cuboctahedron]", "Ni2": "4 Zr at 2.62 Å and 8 Ni at 2.63 Å [cuboctahedron]", "Ni3": "8 Ni (4 at 2.62 and 4 at 2.63 Å) and 4 Zr at 2.63 Å [cuboctahedron]", "Ni4": "8 Ni (2 at 2.61, 2 at 2.62 and 4 at 2.63 Å), 2 Sb at 2.61 Å and 2 Zr at 2.62 Å [cuboctahedron]", "Sb": "12 Ni (8 at 2.61 and 4 at 2.63 Å) [cuboctahedron]"}, "shortest_distances_of_other_pairs_Å": {"Zr–Sb": 3.69, "Zr–Zr": 3.71, "Sb–Sb": 3.71}, "lowest_mixture_of_other_formulas": [{"formula": "ZrNi5", "space_group": "F-43m", "share_of_atoms": 0.625, "formation_energy_eV_per_atom": -0.302, "structure_is_from": "the Materials Project"}, {"formula": "Zr3Ni4Sb4", "space_group": "I-42m", "share_of_atoms": 0.229, "formation_energy_eV_per_atom": -0.731, "structure_is_from": "OQMD"}, {"formula": "Ni", "share_of_atoms": 0.146}], "energy_above_that_mixture_meV_per_atom": 52}, "notes_on_the_results": {"notes": ["No lower state came from starting with parallel or opposed spins."]}, "run_times": {"relaxation_and_ground_state": ["The learned potential PET-OMat, first guess at the structure, which DFT may not use (12 atoms): 7 s on 4 vCPUs (AMD EPYC).", "r²SCAN single point, 8 runs (12 atoms): from 15 s (200 k-points, light settings) to 40 s (196 k-points, spin-polarised, light settings) on 4 vCPUs (Intel Xeon), summing to 3.3 min.", "r²SCAN single point, 4 runs (24 atoms, spin-polarised, light settings): from 11 s (100 k-points) to 36 s (128 k-points) on 16 vCPUs, summing to 79 s.", "r²SCAN relaxation (12 atoms, 256 k-points, 6 steps): 14 s on 16 vCPUs (Intel Xeon).", "r²SCAN single point with band energies (12 atoms, 288 k-points, bands at 149 k-points): 13 s on 16 vCPUs (Intel Xeon).", "r²SCAN single point with density of states (12 atoms, 128 k-points, 1,024-point k-mesh for the density of states): 29 s on 4 vCPUs (Intel Xeon).", "r²SCAN+SOC single point with density of states (12 atoms, 128 k-points, 1,024-point k-mesh for the density of states): 50 s on 16 vCPUs (Intel Xeon).", "Together these used 57 vCPU-minutes."]}}